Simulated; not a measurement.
{"formula": "ErCr6Ge6", "space_group": "Amm2", "property": "magnetic moments under pressure", "method": {"name": "r²SCAN, from cells of slightly less and more volume with the shape and atoms relaxed, at 0 K", "program": "our DFT code", "known_error": "In our tests of r²SCAN on three strongly magnetic metals, the net moment's fall with pressure was within 12% of the measured one in two of them, but three times too small in YFe₂, and in 29 crystals whose d ln m/d ln V was 1 or more, another meta-GGA found no magnetic order in half, and typically differed by a factor of two in the rest; none of those tests used our PAW files with 4f in the core."}, "notes": ["r²SCAN can give V, Cr or Mn moments that are too large, or that the real metal lacks, and may then make it far too soft. In one test, on ten metals in which a third or more of the atoms were of those elements and had at least 1 μB, three bulk moduli were 24 to 43% below the measured ones, and the rest within 18%.", "The remaining notes are on the crystal's structure and ground state.", "Er is calculated as trivalent, with its 4f electrons held in the core, so their moment and levels are left out. Its PAW file is pslibrary's, regenerated with an added f projector that was set by agreement with VASP.", "r²SCAN puts the magnetic metals Cr, Fe and Co too low in energy beside many of their compounds, so one that has been made can seem unstable, most of all where that element is among its competing phases.", "r²SCAN can give a metal moments that are too large, or that the real one lacks, and can choose the wrong order.", "r²SCAN's large moments on Cr made several metals' volumes over 5% too large in our tests."], "caution": "The crystal's structure or ground state is in some doubt; see the notes after the results.", "values": {"log_moment_slope_with_log_volume": 1.67, "hydrostatic_bulk_modulus_GPa": 81.9}, "structure": {"cell": {"a": 8.273, "b": 9.334, "c": 5.265}, "sites": [["Er", "2a", 0, 0, 0], ["Cr", "4c", 0.2526, 0, 0.4786], ["Cr", "8f", 0.2503, 0.2437, 0.2609], ["Ge", "4c", 0.3462, 0, 0.9788], ["Ge", "4d", 0, 0.1618, 0.5073], ["Ge", "4e", 0.5, 0.1646, 0.5134]], "relaxed_in": "r²SCAN", "starting_structure": "a calculated one from the Materials Project"}, "ground_state": {"method": "r²SCAN", "program": "our DFT code", "energy_above_hull_meV_per_atom": 6, "magnetic_order_without_4f_moments": "antiferromagnetic"}, "notes_on_the_results": {"notes": ["With 2% less and more volume (steps of 0.02 in ln V), and the shape and atoms relaxed, in the same magnetic order, the pressure changes by +1.73 and −1.55 GPa, which is a bulk modulus of 81.9 GPa. Each 1% of volume changes a by 0.17%, b by 0.43% and c by 0.41%.", "The integral of the spin density's size, which is 1.49 μB per atom, changes by −3.46% when squeezed and by +3.23% when stretched, so d ln m/d ln V is 1.67.", "The remaining notes are on the crystal's structure and ground state.", "The crystal's relaxation began in space group P6/mmm with 13 atoms in the primitive cell, and didn't keep that symmetry.", "A non-collinear magnetic order, of which none was calculated, is likely to be lower."]}, "run_times": {"this_property": ["Our DFT code, r²SCAN relaxation in a fixed cell, 8 runs (26 atoms, 224 k-points, spin-polarised): from 1.7 min (3 steps) to 3.5 min (5 steps) on 16 vCPUs (AMD EPYC), summing to 18 min."]}}